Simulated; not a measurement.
{"formula": "Ag2SbBr5", "space_group": "Cm", "property": "electric field gradients and quadrupole couplings", "method": {"name": "r²SCAN+rVV10", "program": "dft", "known_error": "In our tests on 74 crystals, 83 quadrupole couplings of various elements lay typically 10% from the measured ones, and within 25% four times in five, though small ones can be far off."}, "notes": ["The gradients are for atoms at rest. Vzz is the tensor's principal value of largest size. A coupling is the size of eQVzz/h, for the isotope's tabulated quadrupole moment Q (Stone, IAEA, INDC(NDS)-0833, 2021). A site's number counts its element's sites in the structure's order.", "Spin–orbit coupling is left out, which can move the gradients at and beside Sb. In our tests it moved some heavy elements' by next to nothing, and Bi's in Bi₂Se₃ by over half.", "The remaining notes are on the crystal's structure and ground state.", "r²SCAN+rVV10 puts Cu's and Ag's filled d levels too high, so such a compound's gap is typically 1 to 2 eV too narrow, and can close."], "structure": {"cell": {"a": 12.582, "b": 7.381, "c": 6.17, "beta": 119.03}, "sites": [["Ag", "4b", 0, 0.2217, 0], ["Sb", "2a", 0.3501, 0, 0.3212], ["Br", "2a", 0.1591, 0, 0.8747], ["Br", "2a", 0.5639, 0, 0.8347], ["Br", "2a", 0.918, 0, 0.1966], ["Br", "4b", 0.2654, 0.2506, 0.4783]], "relaxed_in": "r²SCAN+rVV10", "starting_structure": "a calculated one from the Alexandria database"}, "values": {"sites": {"Ag": {"Vzz_1e21_V_per_m2": -13.2, "asymmetry": 0.31}, "Sb": {"Vzz_1e21_V_per_m2": -19.2, "asymmetry": 0.1, "isotope": "121Sb", "quadrupole_coupling_size_MHz": 253, "highest_NQR_line_MHz": 75.7}, "Br1": {"Vzz_1e21_V_per_m2": 31.2, "asymmetry": 0.24, "Vzz_axis": "towards a neighbouring Sb", "isotope": "79Br", "quadrupole_coupling_size_MHz": 233, "highest_NQR_line_MHz": 118}, "Br2": {"Vzz_1e21_V_per_m2": -8.67, "asymmetry": 0.15, "Vzz_axis": "at 70° to its shortest bond (to Ag)", "isotope": "79Br", "quadrupole_coupling_size_MHz": 64.7, "highest_NQR_line_MHz": 32.5}, "Br3": {"Vzz_1e21_V_per_m2": -25.9, "asymmetry": 0.01, "Vzz_axis": "at 88° to its shortest bond (to Ag)", "isotope": "79Br", "quadrupole_coupling_size_MHz": 194, "highest_NQR_line_MHz": 96.8}, "Br4": {"Vzz_1e21_V_per_m2": 46.7, "asymmetry": 0.29, "Vzz_axis": "towards a neighbouring Sb", "isotope": "79Br", "quadrupole_coupling_size_MHz": 349, "highest_NQR_line_MHz": 177}}}, "ground_state": {"method": "r²SCAN+rVV10", "program": "dft", "energy_above_hull_meV_per_atom": 89, "magnetic_order": "none"}, "notes_on_the_results": {"notes": ["By Löwdin's projections, Br1's p orbital along the axis of Vzz holds 1.56 electrons, and the two across it 1.90 each on average; Br3's p orbital along the axis of Vzz holds 1.98 electrons, and the two across it 1.77 each on average; Br4's p orbital along the axis of Vzz holds 1.46 electrons, and the two across it 1.92 each on average. These counts move charge from anions to cations, so they compare only between sites with like neighbours, and to about 0.03 electron. In our tests such counts followed large changes of a gradient, but not always those of about 10%.", "The remaining notes are on the crystal's structure and ground state.", "The crystal's relaxation began in space group P1 with 8 atoms in the primitive cell, and ended within 0.03 Å of the higher symmetry of space group Cm."]}, "run_times": {"this_property": ["r²SCAN+rVV10 single point with electric field gradients (8 atoms, 150 k-points): 39 s on 4 vCPUs (Intel Xeon).", "r²SCAN+rVV10 single point (8 atoms, 150 k-points): 54 s on 4 vCPUs (Intel Xeon).", "Together these used 6.2 vCPU-minutes."]}}